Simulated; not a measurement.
{"film": "amorphous In–Ga–Zn oxide (In:Ga:Zn = 1:3:2)", "defect": "one added H", "series": "Added H atoms in amorphous In–Ga–Zn oxide (In:Ga:Zn = 1:3:2), from site to site", "method": "Plane-wave PAW DFT in our DFT code, at the one k-point (¼, ¼, ¼) and at the film's own fixed lattice. r²SCAN found the structures, with the middle of a smooth cutoff at 330 eV in the searches and then at 540 eV. HSE06, DD-PBE0 and HISS are single points at those structures, at 510 eV. DD-PBE0 has 1/ε∞ = 0.294 of exact exchange, by the film's calculated ε∞, and HISS is a double range-separated hybrid. An even number of electrons was relaxed without spin, and then tested for a lower magnetic state in r²SCAN, but in the hybrids only at saddles with a narrow gap. \"HSE06, relaxed\" is no single point, but has each structure converged again in HSE06. At each charge DFT relaxed starting structures about the site, and for a full shell that stayed there a learned potential proposed more. The lowest form at the site was taken, which needn't be the lowest in the cell. Where hops were searched, it then settled, step by step, into any lower minimum that it reaches with its electrons kept, either over less than 0.2 eV or, if that minimum is no hop away, by a way no higher than its lowest hop. Values are for the settled form unless they say otherwise. H was searched throughout one sphere, of radius 3.5 Å about an O, so its forms lie at different places. At +1 it's a hydroxyl. At −1 it was searched as H⁻ on metal, and separately as a hydroxyl beside two electrons that metals trap within 4.2 Å of the H, and a level takes the lower of those in each method unless it says otherwise. That second search mostly began by drawing two metals together as the O between them made way. It had no learned potential, hops or settling, so how fast its form arises is unknown, and charge 0 wasn't started from it. A hop moves an O or H by over 1.5 Å to another site, or changes what an H is bonded to. It keeps any trapped electrons at every minimum and saddle on its way, and in r²SCAN has a barrier back of at least 0.15 eV. Its barrier is r²SCAN's highest saddle over the start, with no zero-point energy or correction for images. Where it has several, those within 0.1 eV of that one were tested too, and some lower ones, as where its prefactor is large. Its rate adds the waiting time over any of them that lengthens the wait by a quarter or more in some method. An untested one may still be the slowest. A rate is along that one way, and counts no time in any minimum but the start. A hop's end may fall further. A single hop may be undone, so these aren't the activation energies of diffusion. Climbing-image nudged elastic bands (NEBs) ran towards the likeliest neighbouring minima. A saddle was sought at each hump, and any that converged was relaxed down both sides, until saddles, or NEBs with no hump, joined the two ends, or a few rounds had run. The lowest hops found are given, with each sort of end in turn. Rates are from harmonic transition-state theory with quantum modes and no thermal expansion, times Skodje and Truhlar's tunnelling factor for a parabolic barrier. A prefactor is one saddle's rate divided by exp(−barrier/kT), so it includes the zero-point energy, which the barrier leaves out. Every method's rate has r²SCAN's prefactor, in which any other mode within 15 cm⁻¹ of zero counts as 15. The modes are the whole cell's, at the lower cutoff. Structures and charges are r²SCAN's. In, Ga and Zn count as bonded to O within 2.65, 2.35 and 2.5 Å, and to H within 2.45, 2.2 and 2.25. A bond to O is broken or made if it passes that by 0.15 Å on both sides. Coordinates are in Å from the O, the vacant site, the H or the middle of two H.", "film's_making": "The film is modelled by 8 cubic, periodic and stoichiometric cells of 168 atoms, with no surface and no hydrogen of their own. A learned potential cooled each from a melt, at 10 K/ps from 1,900 to 700 K, at no pressure. r²SCAN relaxed the cells to zero pressure, though a cube keeps a shear stress of about 1 GPa, and aged them: it put a vacancy (neutral, and +2) or a proton at each O, or a hydride beside each metal atom, relaxed, undid that and relaxed again, and kept any form that was over 0.04 eV lower with no O–O or metal–metal bond. A wider search can still find lower ones. A sputtered or ALD film isn't made so, and its structure may differ.", "known_errors": "At 34 sites r²SCAN's search was repeated with twice the effort and another seed. Of their 50 lowest barriers, 37 stayed within 0.05 eV. The rest moved by a median of 24%, and three several-fold, mostly as the defect began in another form. At the full cutoff and with opposite finite differences, 12 hops' r²SCAN prefactors moved by 0.08 of a decade (root mean square; 20%), but the harmonic approximation itself wasn't tested. Converged again in cells eight times as large, in r²SCAN at the lower cutoff, 61 barriers moved by 0.10 eV (root mean square; 12% of their mean), and most where the defect rearranges the film widely. Nine more had saddles whose filled level lay over r²SCAN's conduction edge or within 0.3 eV of it, and at least four of those ionised. Even with their electrons kept at the defect, the nine fell by 25% on average (17% in HSE06 at those structures), and two by over 75%. At the same structures, 31 r²SCAN barriers differed in VASP by 0.05 eV (root mean square; 6%). Against the RPA at the same structures, 36 barriers of defects with H were on average 12% lower in r²SCAN, and 7 to 8% in HSE06 and DD-PBE0, while HISS's scattered by 12%. For 24 of bare vacancies, the root mean square difference was 5% in HSE06 and DD-PBE0, 10% in r²SCAN and 14% in HISS. ", "lab_check": "We found no measurement of single hops in a film, or of H⁻'s, so only H⁺'s long-range diffusion was tested. For H⁺ in crystalline In₂O₃, HSE06's diffusivity at 450 °C was 6 times the measured one, within our bar of 30 times, but its activation energy was 44% (0.21 eV) too high, which misses our bar of 25%. In amorphous InGaZnO₄, HSE06's diffusivity (a geometric mean of eight cells) was off from four measured ones by a factor of 12 (from the logarithms' root mean square), within the bar of 30, being about 12 times too low at 100 °C and 19 times too high at 400. Its activation energy was 54% (0.44 eV) over the slope through those four, which misses the bar of 25%, and the other methods' were 46 to 68% over. The search was widened after the first comparison, in which HSE06 had a factor of 14 and 61%. The four are from one study, by way of a later paper's figure, of films rich in H whose ratio we took to be 1:1:1, and don't lie on one line: deuterium's slope up to 200 °C is 0.89 eV, and H's from 300 °C is 1.29. In crystalline ZnO, where we set no bar as measured slopes disagree, HSE06's diffusivity at 300 °C was about 85 times two measured ones, which traps may lower. Models of films' anneals and transistors' drift that were built on like calculations have missed their tests against measurements.", "cell": {"atoms": "In12 Ga36 Zn24 O96", "side_Å": 12.92, "film's_density_g/cm³": 5.48}, "site": "cell 4, site 130, an O that was chosen at random, apart from its cell's others", "charges": [{"charge": "+1", "start": {"hydrogen_is": "a hydroxyl", "hydrogen": [{"nearest_O_Å": 0.971, "next_O_Å": 2.23, "between_those_O_Å": 3.16, "nearest_O's_metals": "Zn at 2.04 Å (4 O), In at 2.13 Å (5 O), Zn at 2.36 Å (5 O)", "Bader_charge_e": 0.58}]}, "search": "17 relaxations at neighbouring places, 31 NEBs and 44 saddles", "hops": [{"hop": "the proton moves to another O", "saddles_on_the_way": 1, "H_moves_Å": [2.42], "film's_change": {"furthest_move": "Zn by 1.76 Å", "move_over_0.5_Å": "2 Zn and 3 O", "bonds_broken": "1 In–O and 5 Zn–O", "bonds_made": "2 In–O and 2 Zn–O"}, "saddle": {"its_unstable_mode_moves_most": "H", "hydrogen": [{"nearest_O_Å": 1.166, "next_O_Å": 1.25, "between_those_O_Å": 2.41, "nearest_O's_metals": "Zn at 2.00 Å (4 O), In at 2.10 Å (5 O), Zn at 2.11 Å (4 O)", "Bader_charge_e": 0.59}], "atoms_within_3.5_Å_of_the_moving_H_xyz": "H 0.00 0.00 0.00; O 0.69 -0.94 -0.06; O -0.80 0.96 0.02; Zn -0.66 -1.07 -1.68; In 2.34 0.23 0.46; In -2.06 -0.05 1.35; Ga 0.05 2.27 1.02; Zn -0.28 -2.42 0.87; O -1.77 -2.03 -0.52; O 0.06 0.32 -2.81; O 1.82 2.28 0.64; O -0.18 1.48 2.74; O -1.33 -1.64 2.37", "imaginary_wavenumber_cm⁻¹": 358}, "end": {"hydrogen_is": "a hydroxyl", "hydrogen": [{"nearest_O_Å": 0.985, "next_O_Å": 1.77, "between_those_O_Å": 2.74, "nearest_O's_metals": "Ga at 1.88 Å (4 O), In at 2.11 Å (5 O)", "Bader_charge_e": 0.63}]}, "end_over_the_start_eV": {"r²SCAN": 0.16, "HSE06": 0.09, "DD-PBE0": 0.07, "HISS": 0.03, "HSE06, relaxed": 0.09}, "barrier_eV": {"r²SCAN": 0.57, "HSE06": 0.5, "DD-PBE0": 0.51, "HISS": 0.54, "HSE06, relaxed": 0.5}, "barrier's_range_across_methods": {"eV": 0.07, "percent_of_their_mean": 13}, "zero-point_change_eV": -0.09, "rates": {"100 °C": {"prefactor_THz": 220.0, "log10_of_the_rate_per_second": {"r²SCAN": 6.6, "HSE06": 7.5, "DD-PBE0": 7.4, "HISS": 7.0, "HSE06, relaxed": 7.6}, "range_in_decades": 0.9, "H's_rate_over_D's": 3.0}, "250 °C": {"prefactor_THz": 94.0, "log10_of_the_rate_per_second": {"r²SCAN": 8.5, "HSE06": 9.1, "DD-PBE0": 9.0, "HISS": 8.7, "HSE06, relaxed": 9.1}, "range_in_decades": 0.7, "H's_rate_over_D's": 2.2}, "400 °C": {"prefactor_THz": 59.0, "log10_of_the_rate_per_second": {"r²SCAN": 9.5, "HSE06": 10.0, "DD-PBE0": 9.9, "HISS": 9.7, "HSE06, relaxed": 10.0}, "range_in_decades": 0.5, "H's_rate_over_D's": 1.9}}}, {"hop": "the proton moves to another O", "saddles_on_the_way": 2, "at_the_highest": "H turns on its O", "H_moves_Å": [3.19], "film's_change": {"furthest_move": "Zn by 1.07 Å", "move_over_0.5_Å": "2 Zn and 1 O", "bonds_broken": "3 Zn–O", "bonds_made": "2 Zn–O"}, "saddle": {"its_unstable_mode_moves_most": "H", "hydrogen": [{"nearest_O_Å": 0.964, "next_O_Å": 2.52, "between_those_O_Å": 2.98, "nearest_O's_metals": "Zn at 2.00 Å (6 O), In at 2.07 Å (5 O)", "Bader_charge_e": 0.57}], "atoms_within_3.5_Å_of_the_moving_H_xyz": "H 0.00 0.00 0.00; O -0.30 0.07 -0.91; Zn -0.29 -0.89 2.15; Zn -0.63 2.02 -1.23; O 0.54 2.29 0.89; O 2.51 0.09 0.33; In -1.20 -1.61 -1.73; Ga 2.19 0.63 -1.40; O -1.85 0.32 2.15; O -0.54 -2.48 1.34; O 0.85 0.39 2.83; O 1.28 2.13 -1.84; O 0.57 -2.86 -1.41; In -0.61 1.94 2.66; In 2.41 1.79 1.74", "imaginary_wavenumber_cm⁻¹": 72}, "end": {"hydrogen_is": "a hydroxyl", "hydrogen": [{"nearest_O_Å": 0.975, "next_O_Å": 2.07, "between_those_O_Å": 3.01, "nearest_O's_metals": "In at 2.12 Å (5 O), Zn at 2.13 Å (5 O), Zn at 2.17 Å (4 O)", "Bader_charge_e": 0.57}]}, "end_over_the_start_eV": {"r²SCAN": 0.36, "HSE06": 0.27, "DD-PBE0": 0.25, "HISS": 0.18, "HSE06, relaxed": 0.28}, "barrier_eV": {"r²SCAN": 0.61, "HSE06": 0.56, "DD-PBE0": 0.54, "HISS": 0.49, "HSE06, relaxed": 0.55}, "barrier's_range_across_methods": {"eV": 0.12, "percent_of_their_mean": 21}, "zero-point_change_eV": 0.0, "rates": {"100 °C": {"prefactor_THz": 12.0, "log10_of_the_rate_per_second": {"r²SCAN": 4.9, "HSE06": 5.6, "DD-PBE0": 5.8, "HISS": 6.4, "HSE06, relaxed": 5.7}, "range_in_decades": 1.6, "H's_rate_over_D's": 1.1}, "250 °C": {"prefactor_THz": 13.0, "log10_of_the_rate_per_second": {"r²SCAN": 7.2, "HSE06": 7.7, "DD-PBE0": 7.9, "HISS": 8.4, "HSE06, relaxed": 7.8}, "range_in_decades": 1.1, "H's_rate_over_D's": 1.1}, "400 °C": {"prefactor_THz": 13.0, "log10_of_the_rate_per_second": {"r²SCAN": 8.6, "HSE06": 9.0, "DD-PBE0": 9.1, "HISS": 9.4, "HSE06, relaxed": 9.0}, "range_in_decades": 0.9, "H's_rate_over_D's": 1.0}}}, {"hop": "the proton moves to another O", "saddles_on_the_way": 3, "H_moves_Å": [2.89], "film's_change": {"furthest_move": "Zn by 1.15 Å", "move_over_0.5_Å": "1 Zn", "bonds_broken": "1 Zn–O", "bonds_made": "2 Zn–O"}, "saddle": {"its_unstable_mode_moves_most": "H", "hydrogen": [{"nearest_O_Å": 1.138, "next_O_Å": 1.37, "between_those_O_Å": 2.5, "nearest_O's_metals": "Ga at 1.92 Å (4 O), Zn at 2.01 Å (4 O), In at 2.53 Å (6 O)", "Bader_charge_e": 0.62}], "atoms_within_3.5_Å_of_the_moving_H_xyz": "H 0.00 0.00 0.00; O 0.73 -0.85 -0.19; O -0.62 1.19 0.30; Zn 1.82 0.80 -0.56; Zn -1.95 0.43 1.56; O -1.40 -1.24 2.20; O 2.02 1.75 1.12; In -0.43 -2.68 1.12; O 1.14 1.33 -2.39; Ga 1.45 -2.26 -1.28; Zn -2.11 2.09 -0.72; In 0.34 3.03 1.04; In 0.03 -0.17 -3.25; O 0.08 -3.40 -0.82", "imaginary_wavenumber_cm⁻¹": 679}, "end": {"hydrogen_is": "a hydroxyl", "hydrogen": [{"nearest_O_Å": 0.97, "next_O_Å": 2.63, "between_those_O_Å": 2.61, "nearest_O's_metals": "Ga at 1.95 Å (4 O), Zn at 2.03 Å (5 O), In at 2.56 Å (6 O)", "Bader_charge_e": 0.56}]}, "end_over_the_start_eV": {"r²SCAN": 0.45, "HSE06": 0.43, "DD-PBE0": 0.44, "HISS": 0.47, "HSE06, relaxed": 0.43}, "barrier_eV": {"r²SCAN": 0.64, "HSE06": 0.68, "DD-PBE0": 0.71, "HISS": 0.8, "HSE06, relaxed": 0.69}, "barrier's_range_across_methods": {"eV": 0.16, "percent_of_their_mean": 23}, "zero-point_change_eV": -0.14, "rates": {"100 °C": {"prefactor_THz": 310.0, "log10_of_the_rate_per_second": {"r²SCAN": 5.9, "HSE06": 5.4, "DD-PBE0": 5.0, "HISS": 3.7, "HSE06, relaxed": 5.2}, "range_in_decades": 2.2, "H's_rate_over_D's": 3.7}, "250 °C": {"prefactor_THz": 91.0, "log10_of_the_rate_per_second": {"r²SCAN": 7.8, "HSE06": 7.4, "DD-PBE0": 7.2, "HISS": 6.3, "HSE06, relaxed": 7.4}, "range_in_decades": 1.5, "H's_rate_over_D's": 2.6}, "400 °C": {"prefactor_THz": 47.0, "log10_of_the_rate_per_second": {"r²SCAN": 8.9, "HSE06": 8.6, "DD-PBE0": 8.4, "HISS": 7.7, "HSE06, relaxed": 8.5}, "range_in_decades": 1.2, "H's_rate_over_D's": 2.2}}}]}, {"charge": "−1", "start": {"hydrogen_is": "H on metal", "hydrogen": [{"nearest_O_Å": 2.452, "its_metals": "Zn at 1.78 Å (4 O), In at 1.91 Å (5 O)", "Bader_charge_e": -0.47}]}, "search": "22 relaxations at neighbouring places, 12 NEBs and 20 saddles", "ionising": "It can give electrons to the conduction band, as it becomes a hydroxyl. In r²SCAN the lowest such way found has its top 1.20 eV over the start. That is only an upper bound, and has no rate, since the band lies well over its true edge at this k-point.", "hops": [{"hop": "H moves among the metals", "saddles_on_the_way": 1, "H_moves_Å": [2.43], "film's_change": {"furthest_move": "O by 1.28 Å", "move_over_0.5_Å": "4 O and 2 Zn", "bonds_broken": "1 In–O, 1 Ga–O and 2 Zn–O", "bonds_made": "1 Zn–O"}, "saddle": {"its_unstable_mode_moves_most": "H", "hydrogen": [{"nearest_O_Å": 2.509, "its_metals": "In at 1.81 Å (4 O)", "Bader_charge_e": -0.42}], "atoms_within_3.5_Å_of_the_moving_H_xyz": "H 0.00 0.00 0.00; In 0.95 -0.49 -1.47; Zn 1.81 0.46 1.30; O 2.17 1.10 -0.63; O 0.19 1.38 2.15; O -0.48 -2.04 -1.54; Zn -1.34 2.06 1.05; O -2.25 0.56 -1.40; Ga -2.10 -1.24 -1.28; O 1.91 -1.40 1.75; O -0.76 3.03 -0.48; Ga -1.50 2.09 -1.91; O -2.57 0.81 1.92; Zn -1.02 0.27 3.22; Zn 1.59 2.97 -0.79; O 2.64 -1.87 -1.26", "imaginary_wavenumber_cm⁻¹": 88}, "end": {"hydrogen_is": "H on metal", "hydrogen": [{"nearest_O_Å": 2.329, "its_metals": "Ga at 1.70 Å (4 O), In at 1.87 Å (4 O)", "Bader_charge_e": -0.49}]}, "end_over_the_start_eV": {"r²SCAN": 0.0, "HSE06": -0.05, "DD-PBE0": -0.06, "HISS": -0.08, "HSE06, relaxed": -0.05}, "barrier_eV": {"r²SCAN": 0.23, "HSE06": 0.17, "DD-PBE0": 0.16, "HISS": 0.13, "HSE06, relaxed": 0.18}, "barrier's_range_across_methods": {"eV": 0.1, "percent_of_their_mean": 58}, "zero-point_change_eV": -0.02, "rates": {"100 °C": {"prefactor_THz": 6.3, "log10_of_the_rate_per_second": {"r²SCAN": 9.7, "HSE06": 10.5, "DD-PBE0": 10.7, "HISS": 11.0, "HSE06, relaxed": 10.4}, "range_in_decades": 1.4, "H's_rate_over_D's": 1.2}, "250 °C": {"prefactor_THz": 6.1, "log10_of_the_rate_per_second": {"r²SCAN": 10.6, "HSE06": 11.1, "DD-PBE0": 11.3, "HISS": 11.5, "HSE06, relaxed": 11.1}, "range_in_decades": 1.0, "H's_rate_over_D's": 1.1}, "400 °C": {"prefactor_THz": 6.0, "log10_of_the_rate_per_second": {"r²SCAN": 11.0, "HSE06": 11.5, "DD-PBE0": 11.6, "HSE06, relaxed": 11.4}, "range_in_decades": 0.6, "H's_rate_over_D's": 1.1}}, "notes": ["No rate is given where the highest saddle counted, with its zero-point energy, is under 2kT, or where it would pass kT/h, as the theory then fails."]}, {"hop": "H moves among the metals", "saddles_on_the_way": 1, "H_moves_Å": [1.56], "film's_change": {"furthest_move": "O by 0.59 Å", "move_over_0.5_Å": "1 O and 1 In", "bonds_broken": "1 In–O and 1 Ga–O"}, "saddle": {"its_unstable_mode_moves_most": "H", "hydrogen": [{"nearest_O_Å": 2.428, "its_metals": "Zn at 1.96 Å (4 O), In at 2.25 Å (5 O)", "Bader_charge_e": -0.51}], "atoms_within_3.5_Å_of_the_moving_H_xyz": "H 0.00 0.00 0.00; Zn 1.48 1.22 0.43; In 0.23 -1.67 1.49; O 2.18 -0.60 0.90; In 0.62 0.43 -2.47; O -0.07 2.34 1.19; Zn -1.30 1.16 2.19; O 0.78 -2.68 -0.32; O -0.67 -1.18 -2.46; Ga 2.32 -1.70 -0.60; O 1.71 1.93 -1.55; O -0.72 -0.49 2.90; O -1.53 1.36 -2.27; Ga -2.28 -0.34 -2.26; O -2.81 1.77 0.88; Zn -1.56 3.06 0.09; O 2.40 -0.94 -2.28", "imaginary_wavenumber_cm⁻¹": 267}, "end": {"hydrogen_is": "H on metal", "hydrogen": [{"nearest_O_Å": 2.631, "its_metals": "In at 1.87 Å (5 O), Zn at 2.18 Å (4 O)", "Bader_charge_e": -0.48}]}, "end_over_the_start_eV": {"r²SCAN": 0.19, "HSE06": 0.2, "DD-PBE0": 0.21, "HISS": 0.23}, "barrier_eV": {"r²SCAN": 0.38, "HSE06": 0.4, "DD-PBE0": 0.42, "HISS": 0.47, "HSE06, relaxed": 0.4}, "barrier's_range_across_methods": {"eV": 0.09, "percent_of_their_mean": 21}, "zero-point_change_eV": -0.08, "rates": {"100 °C": {"prefactor_THz": 260.0, "log10_of_the_rate_per_second": {"r²SCAN": 9.3, "HSE06": 9.0, "DD-PBE0": 8.8, "HISS": 8.1, "HSE06, relaxed": 9.0}, "range_in_decades": 1.2, "H's_rate_over_D's": 1.8}, "250 °C": {"prefactor_THz": 170.0, "log10_of_the_rate_per_second": {"r²SCAN": 10.6, "HSE06": 10.4, "DD-PBE0": 10.2, "HISS": 9.7, "HSE06, relaxed": 10.4}, "range_in_decades": 0.8, "H's_rate_over_D's": 1.5}, "400 °C": {"prefactor_THz": 140.0, "log10_of_the_rate_per_second": {"r²SCAN": 11.3, "HSE06": 11.2, "DD-PBE0": 11.0, "HISS": 10.7, "HSE06, relaxed": 11.2}, "range_in_decades": 0.6, "H's_rate_over_D's": 1.4}}, "notes": ["At the end, relaxing in HSE06 led to another structure, with a move of 0.7 Å, so that has no value."]}]}], "note_on_the_runs": "A run of rough relaxations has up to four, with the time of all and the steps of the longest.", "run_times": ["rough r²SCAN relaxations of a search, in our DFT code, 11 runs (169 atoms): 92 to 469 s each on 8 vCPUs (AMD EPYC, Intel Xeon).", "rough r²SCAN bands, with their saddles and descents, in our DFT code, 43 runs (169 atoms): 208 to 2,051 s each on 8 vCPUs (AMD EPYC).", "r²SCAN saddle search and single point, in our DFT code, 6 runs (169 atoms): 198 to 1,089 s each on 8 vCPUs (AMD EPYC).", "single points in HSE06, DD-PBE0, HISS, with the search for lower states, in our DFT code, 10 runs (169 atoms): 38 to 62 s each on one H200.", "HSE06 saddle search and single point, in our DFT code, 5 runs (169 atoms): 25 to 33 s each on one H200.", "r²SCAN relaxation and single point, in our DFT code, 5 runs (169 atoms): 245 to 283 s each on 8 vCPUs (AMD EPYC).", "HSE06 relaxation and single point, in our DFT code, 5 runs (169 atoms): 23 to 33 s each on one H200.", "the whole cell's rough r²SCAN force constants, by finite differences, in our DFT code, 7 runs (169 atoms): 160 to 222 s each on one H200."]}